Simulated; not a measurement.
{"formula": "Rb2LaNpO6", "space_group": "Fm-3m", "property": "effective masses", "method": {"name": "r²SCAN without spin–orbit coupling or phonons, as the bare bands' conductivity masses, averaged over each edge's carriers at 300 K", "program": "The DFT code and BoltzTraP2 26.3.1"}, "notes": ["The distance to the next band is the least at one k-point, among the states within 0.1 eV of the edge.", "Values are capped at 50 mₑ. A heavier mass is only rough, and the interpolation's noise can make it far too light.", "In reality an actinide's 5f bands are much changed by spin–orbit coupling and by correlation, which are left out, so the figures for any edge that is made of them are only a rough guide.", "The remaining notes are on the crystal's structure and ground state.", "Where empty 5f levels set the gap, that in r²SCAN can be far narrower than a hybrid functional's, and we haven't tested it against measurement.", "With spin–orbit coupling a gap in r²SCAN is usually too narrow, so it needn't be nearer the real one than the gap without."], "caution": "Some of these results are doubtful; see the notes after them.", "structure": {"cell": {"a": 8.846}, "sites": [["Rb", "8c", 0.25, 0.25, 0.25], ["La", "4a", 0, 0, 0], ["Np", "4b", 0.5, 0.5, 0.5], ["O", "24e", 0.2717, 0, 0]], "relaxed_in": "r²SCAN", "starting_structure": "a calculated one from the Alexandria database"}, "values": {"electron_mass_mₑ": "over 50", "electron_density_of_states_mass_mₑ": 48, "effective_density_of_conduction_states_at_300_K_per_cm3": 8.3e+21, "conduction_bottom_at": "Γ", "distance_to_the_next_conduction_band_eV": 0.82, "hole_mass_mₑ": 1.7, "hole_density_of_states_mass_mₑ": 4.8, "effective_density_of_valence_states_at_300_K_per_cm3": 2.6e+20, "valence_top_at": "Γ", "distance_to_the_next_valence_band_eV": 0.0}, "ground_state": {"method": "r²SCAN", "program": "dft", "energy_above_hull_meV_per_atom": 14, "magnetic_order": "none"}, "notes_on_the_results": {"notes": ["Electrons, whose edge lies at Γ: 2300 mₑ in all directions. Their density-of-states mass, with all bands and valleys, is 47.9 mₑ. At the edge's own wavevector, the next band lies 1.02 eV higher. Among the states within 0.1 eV of the edge, that vertical distance falls to about 0.82 eV.", "Three bands meet at the valence top, to within 5 meV.", "With spin–orbit coupling the conduction bottom is at L, so the electrons' masses may differ from these.", "The gap of these bands, 1.36 eV, is well under HSE06's with spin–orbit coupling, 2.61, so their edges may be other states than the real ones, or have other shapes."], "on_the_method": {"known_error": "We have no test on bands as narrow as its electrons', whose masses depend strongly on the functional, and whose real carriers often hop as small polarons."}}, "run_times": {"this_property": ["r²SCAN single point with band energies, 2 runs (10 atoms, 4×4×4 k-mesh): 8 s (bands at 20 k-points) and 19 s (bands at 108 k-points) on 4 vCPUs (Intel Xeon).", "r²SCAN single point with band energies, 3 runs (10 atoms, 4×4×4 k-mesh): from 5 s (bands at 320 k-points) to 7 s (bands at 243 k-points) on 16 vCPUs, summing to 18 s.", "BoltzTraP2, band interpolation and Boltzmann transport (10 atoms, 7 bands, 347 irreducible k-points): 6 s on 4 vCPUs (Intel Xeon).", "Together these used 7.0 vCPU-minutes."]}}